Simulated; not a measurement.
{"what": "Modifying a surface, as before an etch: OH replaced by Br, on a rearranged form of hydroxylated tetragonal SrTiO₃(001), SrO-ended, with OH that bridge two Sr and lattice OH", "coverage": "2 exchanges in the cell, which is 1.7 per nm², or 1/2 for each (1×1) cell of the unreconstructed face (a tetragonal cell, with twice the cubic one's area)", "series": "The coverage changes, through 1, 2, 4, 6 and 8 in the cell.", "method": "Plane-wave PAW DFT in our DFT code, with a smooth cutoff centred on 570 eV, a Γ-centred 2×2 mesh, a dipole correction, and Gaussian smearing of 0.02 eV, extrapolated to zero. Slabs and gases were relaxed in r²SCAN+rVV10. RPBE, rev-vdW-DF2 and HSE06 are single points on the r²SCAN+rVV10 structures and lattice, and of those only rev-vdW-DF2 has dispersion. The cell keeps the untreated lattice, so a modified layer can be strained. Energies have no zero-point, thermal or spin–orbit terms, and none is a barrier. Each slab's energy had a search for lower electronic states, spin-polarised ones included (a lighter one in HSE06). Each gas is the lowest of a few shapes, in each functional's own lowest spin, which needn't be the measured ground state.", "starting_surface": "Sr₂₄Ti₁₆H₁₆O₆₄, over 121.1 Å². The slab was cut from the bulk crystal, with 5 planes, of which the lowest 2 are held. Water was split on it, at places that were sought with the learned potential PET-MAD and ranked in r²SCAN+rVV10. Its back has the same ending, which is held too. This slab is the plain cut of the crystal's low-temperature form, and leaves out any reconstruction of the real face. Its octahedra have turned to tilt mainly about an axis in the plane, unlike the bare slab's. Its indices are the cubic cell's. All that, and any count in its name, describes the surface as it was first made. A further search with nothing added, on learned potentials and then in DFT, found a rearranged form, which is the start here. Its energy against the first, in eV a cell, is -0.54 in r²SCAN+rVV10, -0.67 in RPBE and -0.52 in rev-vdW-DF2. Back bonds broken: none. New ones: none. A real surface needn't have this form.", "search": "Basin hopping with short anneals, on the learned potentials PET-MAD-XS and PET-MAD-S (1.6), which have no spin, tried 6,560 structures, with the added atoms on the surface, in its bonds and beneath it. The lowest from a search that began on the surface as it was first made was a start and a candidate too. The lowest structures at a lower coverage (repeated at other sites) and with other added elements were also tried here, first on a learned potential. The surface's own atoms could move, but none was added or lost beyond the exchange, which fixes only the net composition. A structure didn't count if a molecule had come off (but for a hydride that hydrogen bonds hold), if two like added atoms had bonded, if one lay among the held atoms, or if it stood over 6 Å above the starting top. DFT calculated 18 of them and relaxed 18, with PET-MAD-S choosing the optimiser's steps. The lowest in this cell needn't be the real surface's form, nor one that it can reach.", "known_errors": "This surface's values haven't been checked against measurements. On elemental metals, r²SCAN+rVV10 overbound 14 measured adatoms by a mean 12% of their bonds (0.41 eV), and RPBE erred by 5%. Against nine measured enthalpies of reactions among main-group gases, the bare electronic energies were off by a mean 2% (0.16 eV) in r²SCAN+rVV10, 8% in RPBE, 5% in rev-vdW-DF2 and 2% in HSE06. Against four of tungsten's fluorides, which also lack spin–orbit coupling, r²SCAN+rVV10 overbound by a mean 7% (0.9 eV). Removal energies haven't been checked against measurements, and aren't etch rates. They can jump by several eV between coverages, with how well the hole heals. Of about 1,600 whose remaining atoms another calculation also reached, a fifth were over 10% lower with the rest in its lowest known form. RPBE's removal energies can be far below the others'. In one test each on Si, TiN and HfO₂, relaxing the slabs in RPBE at its own volume raised them by 1, 5 and 19% (up to 0.65 eV), which closed under a fifth of that difference. A second search, twice as hard and from another seed, ended over 0.05 eV a cell above or below the first in 3 of 78 plain overlayers, and in 33 of 76 rebuilt layers. Those 33 differed by a median 3% of the mean reaction energy (0.04 eV), and four by over 10%. On the same structures and one k-point, VASP differed from our DFT code by a mean 0.7% in both 173 reaction energies (0.01 eV) and 100 removal energies (0.03 eV).", "lowest_structure_in_r²SCAN+rVV10": "The added atoms lie on the surface, and break none of its back bonds.", "reaction_energies_eV (negative is downhill)": [{"reaction": "OH(surface) + HBr(g) → Br(surface) + H₂O(g)", "mean_from_the_starting_surface": {"r²SCAN+rVV10": -1.22, "RPBE": -1.1, "rev-vdW-DF2": -1.08, "HSE06": -1.22}, "methods_on_its_sign": "they agree", "mean_from_1_to_2_in_the_cell": {"r²SCAN+rVV10": -1.16, "RPBE": -1.04, "rev-vdW-DF2": -1.03, "HSE06": -1.16}}, {"reaction": "OH(surface) + 1/2 Br₂(g) → Br(surface) + 1/2 O₂(g) + 1/2 H₂(g)", "mean_from_the_starting_surface": {"r²SCAN+rVV10": 0.75, "RPBE": 0.78, "rev-vdW-DF2": 0.9, "HSE06": 0.85}, "methods_on_its_sign": "they agree"}], "the_modified_layer": {"about": "All in r²SCAN+rVV10, as means over each group. For the surface's own atoms, two numbers are the values before and after the modification. Bonds are judged by distance. A back bond joins two of the starting surface's atoms, other than H and terminal groups, and counts as broken once it's 25% longer or another atom has gone into it. ICOHP (more negative for a stronger covalent bond, and not a bond energy) and the bond order ICOBI come from our DFT code's own, still provisional projection, and compare only between bonds of the same elements. Bader's charges are left out where their basins are in doubt. Löwdin's depend on the projection, and show only trends. An H on an anion can lie near enough to Sr to count as bonded to it, here and in the removals, which is only a contact.", "added_atoms": [{"atoms": "2 Br, bonded to 2 Sr", "height_over_those_Å": 2.43, "Bader_charge_e": -0.79, "Löwdin_charge_e": -0.67, "Br–Sr": {"length_Å": 3.129, "ICOHP_eV": -0.96, "ICOBI": 0.16}}], "lowest_and_highest_added_atom_over_the_starting_top_Å": [-0.17, -0.17], "mean_distance_to_the_nearest_like_added_atom_Å": {"Br": 7.78}, "the_surface's_atoms": [{"atoms": "4 Sr, bonded to 1 Br of the added atoms", "rise_Å": -0.02, "Bader_charge_e": [1.63, 1.62], "change_of_Löwdin_charge_e": -0.02, "back_bonds_an_atom": {"before": 6.0, "kept": 5.0, "lost_in_the_exchange": 1.0}, "kept_back_bonds": {"to": "O", "length_Å": [2.613, 2.598], "ICOHP_eV": [-0.72, -0.73], "ICOBI": [0.092, 0.093]}}], "broken_back_bonds_in_the_cell": 0}, "levels_eV": {"about": "The edges are the highest filled and lowest empty levels on the mesh, from the vacuum over the top face. The whole slab's are often states of its untreated back, so the upper half's take only levels with a third or more of their weight above about the starting slab's middle, and can jump by 1 eV or more as a level crosses that share. They are a thin slab's, which may be surface states, and aren't the bulk's ionisation energy or electron affinity.", "edges": {"r²SCAN+rVV10": {"before": {"whole_slab": [-4.96, -2.39], "upper_half": [-4.97, -2.39]}, "after": {"whole_slab": [-6.55, -3.99], "upper_half": [-6.55, -3.93]}}, "HSE06": {"before": {"whole_slab": [-5.65, -1.96], "upper_half": [-5.66, -1.96]}, "after": {"whole_slab": [-7.26, -3.58], "upper_half": [-7.26, -3.5]}}}, "rise_of_the_vacuum_level_over_the_held_atoms'_potential": {"r²SCAN+rVV10": 1.61, "RPBE": 1.56, "rev-vdW-DF2": 1.54, "HSE06": 1.63}}, "other_structures": {"others_that_r²SCAN+rVV10_relaxed_to_within_0.01_to_0.2_eV_a_cell": 5, "some_with_other_sites_or_bonds (which needn't be the next lowest)": [{"r²SCAN+rVV10_energy_above_this_one_eV_a_cell": 0.1, "added_atoms": "2 Br bonded to 2 Sr. Broken bonds of the surface's own: 1. New ones: 2."}]}, "structure": {"about": "Relaxed in r²SCAN+rVV10, in Cartesian Å, and without its 92 deepest atoms.", "cell": [[11.005, 0.0, 0.0], [0.0, 11.005, 0.0], [0.0, 0.0, 32.0]], "added": ["Br 1.49 3.98 14.72", "Br 6.99 9.48 14.72"], "others": ["H 6.62 4.42 14.86", "H 1.11 9.92 14.86", "O 6.66 4.38 13.90", "O 1.16 9.88 13.90", "H 8.15 8.36 13.26", "H 2.65 2.85 13.25", "H 0.19 10.82 13.15", "H 5.69 5.31 13.15", "O 8.57 7.97 12.46", "O 3.07 2.47 12.46", "O 10.69 0.29 12.41", "O 5.19 5.79 12.41", "Sr 5.60 2.74 12.35", "Sr 0.10 8.24 12.35", "Sr 8.29 5.43 12.34", "Sr 2.79 10.93 12.34", "Sr 8.21 0.04 12.29", "Sr 2.70 5.54 12.29", "O 10.85 5.68 12.28", "O 5.35 0.18 12.28", "Sr 10.95 2.78 12.28", "Sr 5.44 8.28 12.28", "O 8.42 2.56 12.27", "O 2.92 8.06 12.27"]}, "run_times": ["r²SCAN+rVV10 relaxation of the starting surface in our DFT code, with other functionals' single points, 2 runs (120 atoms): 995 to 2,414 s each on 16 vCPUs (Intel Xeon).", "r²SCAN+rVV10 relaxations of a gas in our DFT code, with other functionals' single points, 5 runs (2 to 3 atoms): 29 to 800 s each on 8 vCPUs (AMD EPYC).", "relaxations with the treatment undone, on the learned potential PET-MAD-S (1.6): 79 s on 16 vCPUs (Intel Xeon 6975P-C).", "HSE06 single points in our DFT code, from r²SCAN+rVV10's states, 2 runs (118 to 120 atoms): 62 to 66 s each on one H100.", "basin hopping on the learned potentials PET-MAD-XS and PET-MAD-S (1.6), 3 runs (118 atoms): 1,200 to 1,823 s each on 16 vCPUs (AMD EPYC, Intel Xeon).", "r²SCAN+rVV10 relaxations of a coverage's candidates in our DFT code, with other functionals' single points (118 atoms): 9,397 s on 16 vCPUs (Intel Xeon).", "relaxations with a learned potential, and not DFT (118 atoms): 2 s on one shared H100.", "a look for atoms to remove, on the learned potential PET-MAD-S (1.6): 1 s on 16 vCPUs (AMD EPYC 9755)."]}